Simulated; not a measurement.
{"formula": "TiNi4Ge", "space_group": "C2/m", "property": "optical response and colour of a metal", "method": {"name": "r²SCAN", "program": "dft", "known_error": "In our tests on 21 metals, its reflectance near 633 nm missed the measured one by 4 percentage points in the median, but by 19 to 28 in copper, TiN and AuAl₂, and in an earlier test by 38 in VN."}, "notes": ["The spectrum is that of independent particles, without local fields or spin–orbit coupling. The free electrons' damping isn't calculated, but taken as 0.1 eV. The transitions between bands are smeared by 0.1 eV, and their lifetimes, which would smooth peaks and dips, are left out.", "A reflectance is a flat surface's at normal incidence, and the colour is that of its mirror reflection in daylight. They and ε are means over polarisations. The film is free-standing and has that mean ε, and the sunlight is AM1.5G. The sphere is far smaller than the wavelength, and a value for a range is a mean over photon energy. The dip is the lowest clear local minimum from 390 to 750 nm, and its place is only rough.", "The lowest plasmon is taken as the first energy at which ε₁ rises through zero with an ε₂ under 2, or under 5 if that zero is sharp. The strongest peak of energy loss can lie far higher. Over 8 eV ε₁ often grazes zero, so the plasmon can be many eV wide, and another zero could have counted. Its energy hasn't been tested against measurement."], "structure": {"cell": {"a": 4.279, "b": 7.856, "c": 4.278, "beta": 103.67}, "sites": [["Ti", "2a", 0, 0, 0], ["Ni", "4g", 0, 0.3353, 0], ["Ni", "4h", 0, 0.1669, 0.5], ["Ge", "2d", 0, 0.5, 0.5]], "relaxed_in": "r²SCAN", "starting_structure": "a calculated one from the Alexandria database"}, "values": {"unscreened_plasma_energy_of_free_electrons_eV": 3.75, "least_unscreened_plasma_energy_over_polarisations_eV": 3.27, "polarisation_of_plasmon_and_onset": "in the direction in which the crystal conducts best", "lowest_plasmon_eV": 16.5, "interband_onset_eV": null, "reflectance_percent": {"450 nm": 60, "550 nm": 50, "633 nm": 50, "650 nm": 50}, "permittivity_at_633_nm": {"ε1": 7.1, "ε2": 21}, "dip_in_reflectance": {"wavelength_nm": 580, "reflectance_percent": 50}, "interband_ε2": {"0.5 eV": 60, "0.75 eV": 46, "1 eV": 35, "1.25 eV": 28, "1.5 eV": 22, "2 eV": 21, "3 eV": 21, "5 eV": 9.8}, "colour_CIELAB": {"L*": 76, "a*": 3, "b*": -8, "C*": 9}, "sunlight_absorbed_by_an_opaque_piece_percent": 43, "daylight_through_a_10_nm_film_percent": 20, "width_of_hyperbolic_range_eV": 0.0, "absorption_of_a_small_sphere_in_water_um2_per_um3": {"400 to 700 nm": 10, "700 to 1350 nm": 5.3}, "mean_interband_ε2_from_800_to_2500_nm": 37}, "ground_state": {"method": "r²SCAN", "program": "dft", "energy_above_hull_meV_per_atom": 95, "magnetic_order": "none"}, "notes_on_the_results": {"notes": ["The free electrons' plasma energy is 3.75 eV (4.5 at 28° from c, 3.3 at 41° from a and 3.3 along b). The plasmon is given for light polarised in the direction in which the crystal conducts best. That polarisation's ε₁ first rises through zero at 1.45 eV, but with an ε₂ of 27 that is too damped to count as a plasmon. The lowest zero that is sharp, or has little loss, is the plasmon at 16.50 eV.", "Up to 8 eV, the mean ε₂ of the transitions between bands has a local peak of 30 at 2.7 eV. For light polarised in the direction in which the crystal conducts best, the ε₂ of the transitions between bands is already over 1 at 0.3 eV, the lowest energy that is looked at, so no onset is given. A clear window, in which it stays under 1 just above the plasmon, is looked for only where the plasmon lies under 5 eV.", "At 633 nm, depending on the polarisation, the reflectance runs from 47 to 54%, a contrast of 7 points.", "The absorption of a small sphere of it in water has no strong, clear peak between 0.5 and 5 eV, but rises to 53 μm² per μm³ by 5 eV. The sphere's plasmon needs ε₁ near −3.5 and a small ε₂.", "From 0.57 eV to 1.75 eV, ε₁ is negative for one polarisation and positive for another, and that is the widest of several such stretches. But to count as hyperbolic it has to be larger in size than ε₂ in both, and no such range is 0.05 eV wide. Within that stretch it comes nearest at 0.76 eV, where ε is −22 + 45i at 27° from c and 14 + 41i along b."]}, "run_times": {"this_property": ["r²SCAN single point with independent-particle optics (6 atoms, 864 k-points, 99 bands, k·p interpolation between the k-points): 3.9 min on 4 vCPUs (Intel Xeon)."]}}